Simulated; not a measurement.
{"material": "amorphous Mg₀.₉La₀.₁O₀.₆₄N₀.₂₇ on 4H-SiC", "family": "amorphous insulators on GaN and silicon carbide", "design": {"channel": "4H-SiC", "host": "Mg", "guest": "La", "share": 0.1, "nitrogen": 0.3}, "what": "one cell of amorphous Mg₀.₉La₀.₁O₀.₆₄N₀.₂₇", "formula": "La7Mg62N19O44", "method": "Quenched from the melt with the learned potential PET-MAD, which also gave the vibrations, and relaxed with its cell in r²SCAN (our DFT code). The gap with vibrations is from one snapshot, so its difference from the gap at rest is noisy. A gap is at Γ. It passes over one filled level for every 20 anions, and up to as many empty ones that are spread over fewer than ten atoms. The optical permittivity is from r²SCAN in VASP.", "check_against_measurements": {"summary": "Barriers for holes were compared with 18 photoemission values from three groups, mostly of simple oxides on GaN. A change of insulator within one group's values was 0.63 eV off, against 1.03 eV for predicting no change, but among the metal oxides alone it was hardly better than predicting no change. Barriers for electrons failed the same check (1.6 eV off, no better than no change), and oxynitrides, the interface's own dipole and the other properties are unchecked.", "properties": {"barrier for holes": {"bar": "missed, with an error in a change of 0.63 eV, where 0.5 was allowed and predicting no change gives 1.03", "least_change_taken_as_resolved": "0.65 eV"}}, "failed": {"barrier for electrons": "an error in a change of 1.63 eV, against a bar of 0.50 and 1.60 for predicting no change"}}, "known_limit": "Against 12 measured cases on GaN and SiC, ten of this method's conduction edges were within about 0.8 eV, as often high as low. MgO's was about 3 eV too low, and that of an oxide of Al and Ti 1.5 eV too high. So a change in the barrier for electrons between insulators was no better than predicting none.", "caveats": ["By our own rule, a cell is partly crystallised if its cations' strongest Bragg peak is over half a perfect crystal's. Glassy ones have 0.15 to 0.4 of it, and some lie between.", "The hybrid's gaps of these glasses can miss those of real films by about 2 eV either way. Silica's is 9.9 eV against a measured 8.9 (Afanas'ev and Stesmans, 2000), and MgO's barriers on GaN are 2.3 eV for holes and 0.1 for electrons, against a measured 1.2 and 2.8 (Supardan and colleagues, 2019)."], "quench_ps": 13.8, "partly_crystallised": false, "density_g_cm3": 3.337, "optical_permittivity_zz": 3.875, "gap_ev": {"r2scan": 1.917, "hse06": 2.596, "dielectric_dependent_pbe0": 3.365, "dielectric_dependent_pbe0_with_vibrations": 3.246}, "cations": {"La": {"anions_around": 5.857, "median_bond_angstrom": 2.512}, "Mg": {"anions_around": 4.194, "median_bond_angstrom": 2.049}}, "largest_force_left_ev_angstrom": 0.028, "structure_from_learned_potential": {"lattice_angstrom": [[11.975, 0.0, 0.0], [0.0, 11.975, 0.0], [0.0, 0.0, 11.975]], "sites_fractional": [["Mg", 0.5937, 0.0008, 0.3154], ["O", 0.6008, 0.616, 0.3343], ["La", 0.8766, 0.6996, 0.9303], ["O", 0.1018, 0.4406, 0.796], ["O", 0.2717, 0.1629, 0.7517], ["O", 0.115, 0.7918, 0.3922], ["Mg", 0.0893, 0.8457, 0.9569], ["O", 0.5655, 0.4843, 0.8002], ["O", 0.8135, 0.0949, 0.8241], ["Mg", 0.8234, 0.217, 0.1604], ["Mg", 0.0703, 0.3737, 0.9489], ["O", 0.1267, 0.3165, 0.3149], ["Mg", 0.6578, 0.6153, 0.4953], ["Mg", 0.3042, 0.8058, 0.1048], ["Mg", 0.0533, 0.5951, 0.7493], ["Mg", 0.6384, 0.5372, 0.9443], ["La", 0.9951, 0.9399, 0.6804], ["N", 0.8529, 0.3313, 0.7177], ["N", 0.7797, 0.4313, 0.2342], ["Mg", 0.1551, 0.9478, 0.4336], ["O", 0.0422, 0.0719, 0.4353], ["Mg", 0.2791, 0.2767, 0.3631], ["La", 0.7201, 0.8996, 0.5264], ["Mg", 0.6548, 0.3632, 0.1165], ["Mg", 0.3701, 0.6416, 0.6288], ["O", 0.4417, 0.3117, 0.9265], ["Mg", 0.4838, 0.9492, 0.0032], ["Mg", 0.9238, 0.3436, 0.3019], ["N", 0.5722, 0.2062, 0.7438], ["O", 0.8101, 0.7313, 0.3238], ["O", 0.5101, 0.5703, 0.5719], ["Mg", 0.272, 0.0285, 0.6477], ["O", 0.7379, 0.6993, 0.1039], ["O", 0.6593, 0.3787, 0.5507], ["Mg", 0.3821, 0.8167, 0.3433], ["N", 0.632, 0.2027, 0.1774], ["N", 0.0394, 0.5478, 0.3194], ["N", 0.5535, 0.8624, 0.4034], ["O", 0.3672, 0.4088, 0.6909], ["Mg", 0.6982, 0.83, 0.7759], ["Mg", 0.8708, 0.4382, 0.0837], ["Mg", 0.6374, 0.7905, 0.0134], ["Mg", 0.4718, 0.924, 0.7451], ["O", 0.562, 0.5081, 0.096], ["Mg", 0.6853, 0.5702, 0.2008], ["Mg", 0.2633, 0.0429, 0.2018], ["Mg", 0.6875, 0.0509, 0.0951], ["Mg", 0.8577, 0.453, 0.8314], ["N", 0.1564, 0.3531, 0.5672], ["O", 0.2828, 0.1661, 0.4951], ["Mg", 0.1899, 0.7438, 0.531], ["N", 0.1695, 0.8928, 0.6233], ["O", 0.9324, 0.8753, 0.0339], ["O", 0.3189, 0.1985, 0.2109], ["Mg", 0.8432, 0.6824, 0.6182], ["Mg", 0.849, 0.228, 0.9145], ["Mg", 0.6484, 0.774, 0.2978], ["Mg", 0.2001, 0.7802, 0.7547], ["Mg", 0.8273, 0.425, 0.5708], ["O", 0.9634, 0.5124, 0.9707], ["O", 0.0202, 0.2232, 0.9179], ["Mg", 0.3931, 0.0503, 0.4477], ["N", 0.3471, 0.68, 0.2296], ["Mg", 0.9486, 0.8014, 0.3916], ["N", 0.6512, 0.9517, 0.9544], ["Mg", 0.5267, 0.4225, 0.6416], ["Mg", 0.6025, 0.3244, 0.8669], ["Mg", 0.9795, 0.066, 0.2856], ["O", 0.3691, 0.5722, 0.9523], ["Mg", 0.448, 0.6286, 0.0983], ["Mg", 0.4794, 0.2085, 0.2658], ["N", 0.2039, 0.6345, 0.6653], ["O", 0.6803, 0.9192, 0.2016], ["La", 0.1699, 0.6027, 0.9921], ["O", 0.266, 0.8119, 0.9045], ["O", 0.4514, 0.7501, 0.7337], ["N", 0.1896, 0.4078, 0.0702], ["O", 0.7701, 0.1429, 0.5608], ["O", 0.3409, 0.9644, 0.0836], ["N", 0.0316, 0.143, 0.661], ["N", 0.1359, 0.7581, 0.1064], ["N", 0.7441, 0.3839, 0.962], ["Mg", 0.4198, 0.1766, 0.8241], ["O", 0.6313, 0.9606, 0.6974], ["Mg", 0.8279, 0.9688, 0.9327], ["Mg", 0.8715, 0.5748, 0.3468], ["Mg", 0.7025, 0.2668, 0.6591], ["Mg", 0.0499, 0.8959, 0.1639], ["O", 0.8174, 0.569, 0.5026], ["N", 0.0977, 0.0667, 0.1615], ["O", 0.0656, 0.7225, 0.8532], ["O", 0.9353, 0.9126, 0.2749], ["O", 0.8896, 0.5945, 0.7489], ["La", 0.3694, 0.3633, 0.0997], ["Mg", 0.6526, 0.0668, 0.8199], ["O", 0.6638, 0.6904, 0.8757], ["Mg", 0.0152, 0.0872, 0.0166], ["O", 0.4135, 0.3698, 0.3121], ["N", 0.6818, 0.7397, 0.6212], ["Mg", 0.588, 0.6408, 0.7249], ["O", 0.8549, 0.8522, 0.8112], ["N", 0.423, 0.984, 0.5997], ["O", 0.4189, 0.0158, 0.8689], ["La", 0.4237, 0.5592, 0.3716], ["Mg", 0.1214, 0.1884, 0.5207], ["Mg", 0.4027, 0.7237, 0.8877], ["O", 0.9711, 0.3176, 0.1424], ["Mg", 0.8743, 0.1636, 0.6969], ["O", 0.2973, 0.9609, 0.3436], ["O", 0.8616, 0.1814, 0.3141], ["Mg", 0.4712, 0.829, 0.5479], ["O", 0.1108, 0.0005, 0.896], ["Mg", 0.0767, 0.4249, 0.4408], ["Mg", 0.1268, 0.2341, 0.1694], ["Mg", 0.0992, 0.4421, 0.2075], ["Mg", 0.2729, 0.9782, 0.931], ["Mg", 0.4068, 0.4506, 0.8444], ["Mg", 0.9094, 0.1691, 0.4746], ["N", 0.5413, 0.1345, 0.4099], ["Mg", 0.2131, 0.4682, 0.6708], ["Mg", 0.295, 0.2718, 0.6273], ["Mg", 0.1167, 0.1451, 0.8081], ["O", 0.9031, 0.8251, 0.5479], ["O", 0.8439, 0.1073, 0.0449], ["Mg", 0.1457, 0.6836, 0.2694], ["La", 0.6855, 0.2686, 0.387], ["O", 0.9231, 0.3397, 0.4655], ["O", 0.474, 0.7761, 0.0269], ["Mg", 0.8258, 0.8332, 0.1826], ["Mg", 0.5543, 0.0946, 0.6008], ["O", 0.3535, 0.7264, 0.4851], ["Mg", 0.0277, 0.3272, 0.6835]]}, "structure_after_r2scan": {"lattice_angstrom": [[12.28, -0.021, 0.13], [-0.021, 11.679, 0.277], [0.13, 0.277, 11.974]], "sites_fractional": [["Mg", 0.5964, 0.0177, 0.3078], ["O", 0.6025, 0.616, 0.3368], ["La", 0.879, 0.7113, 0.9258], ["O", 0.0893, 0.4388, 0.7922], ["O", 0.2724, 0.1611, 0.7487], ["O", 0.1125, 0.7827, 0.3967], ["Mg", 0.0955, 0.8496, 0.9536], ["O", 0.5632, 0.4832, 0.8069], ["O", 0.7831, 0.118, 0.8265], ["Mg", 0.8263, 0.2117, 0.1666], ["Mg", 0.0603, 0.3722, 0.9475], ["O", 0.1294, 0.3126, 0.3092], ["Mg", 0.6593, 0.6032, 0.4973], ["Mg", 0.3018, 0.8001, 0.1089], ["Mg", 0.0518, 0.6024, 0.7468], ["Mg", 0.6413, 0.5364, 0.9443], ["La", 0.9983, 0.9356, 0.6663], ["N", 0.8554, 0.3353, 0.7183], ["N", 0.7786, 0.4291, 0.2369], ["Mg", 0.1578, 0.9431, 0.4337], ["O", 0.0442, 0.0664, 0.4407], ["Mg", 0.2769, 0.2693, 0.3569], ["La", 0.713, 0.9157, 0.5229], ["Mg", 0.6563, 0.3612, 0.1223], ["Mg", 0.3721, 0.6262, 0.6356], ["O", 0.4407, 0.3057, 0.9331], ["Mg", 0.4845, 0.948, 0.0082], ["Mg", 0.9231, 0.3455, 0.3019], ["N", 0.5613, 0.2211, 0.7363], ["O", 0.8071, 0.7278, 0.3204], ["O", 0.5144, 0.5631, 0.5776], ["Mg", 0.2747, 0.0292, 0.6387], ["O", 0.7471, 0.7029, 0.0956], ["O", 0.6682, 0.3801, 0.5531], ["Mg", 0.3858, 0.8159, 0.3418], ["N", 0.6351, 0.1952, 0.19], ["N", 0.0322, 0.5444, 0.3119], ["N", 0.5433, 0.8728, 0.3969], ["O", 0.364, 0.4122, 0.6956], ["Mg", 0.6989, 0.8304, 0.7669], ["Mg", 0.8658, 0.4424, 0.0826], ["Mg", 0.6381, 0.7865, 0.0067], ["Mg", 0.4696, 0.9168, 0.745], ["O", 0.5683, 0.5105, 0.0986], ["Mg", 0.6874, 0.5749, 0.2026], ["Mg", 0.2647, 0.042, 0.199], ["Mg", 0.6889, 0.0521, 0.0971], ["Mg", 0.8588, 0.4602, 0.8263], ["N", 0.1589, 0.3557, 0.5647], ["O", 0.2818, 0.1596, 0.4964], ["Mg", 0.1983, 0.7384, 0.5317], ["N", 0.1711, 0.8938, 0.614], ["O", 0.9424, 0.8904, 0.0234], ["O", 0.3331, 0.1921, 0.2169], ["Mg", 0.8352, 0.6869, 0.6119], ["Mg", 0.8434, 0.2353, 0.9174], ["Mg", 0.6485, 0.7808, 0.3064], ["Mg", 0.2057, 0.7848, 0.7506], ["Mg", 0.8314, 0.4217, 0.5687], ["O", 0.9599, 0.5169, 0.9666], ["O", 0.0122, 0.2194, 0.9144], ["Mg", 0.3982, 0.0396, 0.4439], ["N", 0.35, 0.677, 0.2338], ["Mg", 0.9468, 0.7947, 0.3911], ["N", 0.6485, 0.9566, 0.9652], ["Mg", 0.5312, 0.4068, 0.6511], ["Mg", 0.6001, 0.3233, 0.8725], ["Mg", 0.9854, 0.061, 0.2905], ["O", 0.3672, 0.565, 0.9608], ["Mg", 0.4503, 0.6249, 0.1039], ["Mg", 0.4838, 0.2195, 0.2767], ["N", 0.2079, 0.6334, 0.675], ["O", 0.6939, 0.927, 0.2147], ["La", 0.1699, 0.603, 0.9821], ["O", 0.2707, 0.8098, 0.8985], ["O", 0.4513, 0.7396, 0.7352], ["N", 0.1824, 0.4016, 0.0631], ["O", 0.7801, 0.1391, 0.5666], ["O", 0.3393, 0.9613, 0.0809], ["N", 0.0295, 0.1428, 0.6634], ["N", 0.1382, 0.7535, 0.1038], ["N", 0.743, 0.3853, 0.9637], ["Mg", 0.4148, 0.1828, 0.8214], ["O", 0.6243, 0.9658, 0.7005], ["Mg", 0.8177, 0.9815, 0.9275], ["Mg", 0.869, 0.5719, 0.3438], ["Mg", 0.7085, 0.2596, 0.6674], ["Mg", 0.0534, 0.8927, 0.1607], ["O", 0.8197, 0.571, 0.5018], ["N", 0.1001, 0.0657, 0.1607], ["O", 0.0651, 0.7358, 0.8447], ["O", 0.9404, 0.9067, 0.2696], ["O", 0.892, 0.6096, 0.7469], ["La", 0.3598, 0.3621, 0.1004], ["Mg", 0.6317, 0.0676, 0.8252], ["O", 0.6669, 0.6918, 0.8711], ["Mg", 0.011, 0.0763, 0.0161], ["O", 0.4088, 0.3712, 0.3118], ["N", 0.6766, 0.7438, 0.6142], ["Mg", 0.5857, 0.6385, 0.7225], ["O", 0.8471, 0.87, 0.8054], ["N", 0.4217, 0.9764, 0.6003], ["O", 0.4304, 0.0172, 0.8671], ["La", 0.4271, 0.555, 0.3787], ["Mg", 0.1231, 0.1857, 0.523], ["Mg", 0.4035, 0.7191, 0.8907], ["O", 0.9678, 0.3213, 0.142], ["Mg", 0.8768, 0.162, 0.7057], ["O", 0.2964, 0.9572, 0.3439], ["O", 0.8675, 0.1766, 0.3199], ["Mg", 0.4744, 0.8206, 0.5476], ["O", 0.1253, 0.0056, 0.9005], ["Mg", 0.0781, 0.4224, 0.4344], ["Mg", 0.1149, 0.2361, 0.1614], ["Mg", 0.0932, 0.4429, 0.1997], ["Mg", 0.2815, 0.9796, 0.9264], ["Mg", 0.4079, 0.45, 0.8481], ["Mg", 0.9164, 0.1671, 0.4799], ["N", 0.5443, 0.1401, 0.4214], ["Mg", 0.2082, 0.4641, 0.6785], ["Mg", 0.2963, 0.2746, 0.6207], ["Mg", 0.1177, 0.1458, 0.8068], ["O", 0.8941, 0.834, 0.5403], ["O", 0.8415, 0.1094, 0.0462], ["Mg", 0.1436, 0.6788, 0.2716], ["La", 0.6931, 0.2668, 0.3949], ["O", 0.9296, 0.3392, 0.4658], ["O", 0.4771, 0.7721, 0.0229], ["Mg", 0.8268, 0.8353, 0.1829], ["Mg", 0.5388, 0.1015, 0.6031], ["O", 0.3564, 0.7184, 0.4884], ["Mg", 0.0242, 0.3294, 0.6803]]}, "run_times": ["r²SCAN and HSE06 on the channel's crystal in our DFT code (8 atoms): 8 s on 16 vCPUs (Intel Xeon).", "melt, quench and vibrations of the glass with PET-MAD, 6 runs (132 atoms): 1,288 to 1,425 s each on 4 vCPUs (Intel Xeon).", "r²SCAN relaxation of the glass in our DFT code, 6 runs (132 atoms): 103 to 543 s each on 16 vCPUs (AMD EPYC).", "levels of the glass in our DFT code, once with HSE06 and twice with dielectric-dependent PBE0, 6 runs (132 atoms): 415 to 891 s each on 16 vCPUs (AMD EPYC, Intel Xeon).", "melt and quench of the insulator on the channel with PET-MAD, 10 runs (303 atoms): 1,131 to 2,499 s each on 16 vCPUs (AMD EPYC).", "r²SCAN relaxation of the stack in our DFT code, 10 runs (399 atoms): 291 to 1,221 s each on 16 vCPUs (Intel Xeon)."]}